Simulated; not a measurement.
{"series": "Reduction of Au(III) with n × chloride, at a net charge of +3 − n, to Au(I), with no proton", "what_changes": "the number of ligands, n", "about": "These values are gathered from the members' own records, and the series may have further members that aren't given here. A pair of members is compared in the methods that have both. The methods disagree on it if two put it in opposite orders, each by more than any stated margin, and it's otherwise too close to tell if one is within that margin. Signs are counted likewise. A percentage is null where the mean size is within the margin. Agreement between methods doesn't show that they're right.", "quantities": [{"quantity": "standard potential against the hydrogen electrode, in V, with 12 outer waters", "methods_and_checks": ["Single points in def2-TZVPD and SMD water, with any CCSD(T) in a local approximation (DLPNO) and near its basis limit, on B3LYP-D4's structures and vibrations of the lowest forms that a learned potential proposed, at 25 °C. Any CCSD(T) has ωB97M-V's outer waters. All methods share their arrangements, which scatter by about 6 kJ/mol a solute, so small differences between members may be chance. Against 76 potentials that were measured, or follow from measured constants, ωB97M-V's values with 12 outer waters were 0.20 V off on average (34% of their mean size), with a mean error of +0.12. The other methods' average misses were: PBE0-D3(BJ) 0.19, r²SCAN-D4 0.31, CCSD(T) 0.08 (on 12). Between like-charged cases that differ only in the ion or the ligand, the 104 changes were off by 35% of their measured mean size, and 96% of the 83 of 0.2 V or more had the right sign. Within one oxidation state, the 46 changes were off by 14% of their measured mean size, and 100% of the 35 of 0.2 V or more had the right sign. The check of ωB97M-V, whose marks were 0.3 V, 50% and 85%, was passed."], "members": [{"member": "n = 1", "note": "[AuCl(H₂O)₃]²⁺ + 2 e⁻ ⇌ [AuCl(H₂O)] + 2 H₂O.", "ωB97M-V": 1.43, "PBE0-D3(BJ)": 1.43, "r²SCAN-D4": 1.17, "CCSD(T)": 1.43}, {"member": "n = 2", "note": "[AuCl₂(H₂O)₂]⁺ + 2 e⁻ ⇌ [AuCl₂]⁻ + 2 H₂O.", "ωB97M-V": 1.39, "PBE0-D3(BJ)": 1.41, "r²SCAN-D4": 1.16, "CCSD(T)": 1.35}], "agreement": {"margin": 0.05, "all methods": {"on_each_member's_sign": {"agree": 2, "disagree": 0}, "on_each_pair's_order": {"agree": 0, "disagree": 0, "too_close_to_tell": 1}}, "PBE0-D3(BJ) against ωB97M-V": {"on_each_member's_sign": {"agree": 2, "disagree": 0}, "on_each_pair's_order": {"agree": 0, "disagree": 0, "too_close_to_tell": 1}, "mean_difference": 0.01, "mean_absolute_difference_as_percent_of_the_mean_size": 0.7, "mean_absolute_difference_in_changes_between_members_as_percent_of_their_mean_size": null}, "r²SCAN-D4 against ωB97M-V": {"on_each_member's_sign": {"agree": 2, "disagree": 0}, "on_each_pair's_order": {"agree": 0, "disagree": 0, "too_close_to_tell": 1}, "mean_difference": -0.245, "mean_absolute_difference_as_percent_of_the_mean_size": 17.4, "mean_absolute_difference_in_changes_between_members_as_percent_of_their_mean_size": null}, "CCSD(T) against ωB97M-V": {"on_each_member's_sign": {"agree": 2, "disagree": 0}, "on_each_pair's_order": {"agree": 0, "disagree": 0, "too_close_to_tell": 1}, "mean_difference": -0.02, "mean_absolute_difference_as_percent_of_the_mean_size": 1.4, "mean_absolute_difference_in_changes_between_members_as_percent_of_their_mean_size": null}}}, {"quantity": "standard potential against the hydrogen electrode, in V, with no outer waters", "methods_and_checks": ["Single points in def2-TZVPD and SMD water, with any CCSD(T) in a local approximation (DLPNO) and near its basis limit, on B3LYP-D4's structures and vibrations of the lowest forms that a learned potential proposed, at 25 °C. Each species' form was chosen by ωB97M-V, allowing for outer waters, and so needn't be its lowest without them, or in another method. Against 76 potentials that were measured, or follow from measured constants, ωB97M-V's values with no outer waters were 0.47 V off on average (83% of their mean size), with a mean error of +0.43. The other methods' average misses were: PBE0-D3(BJ) 0.36, r²SCAN-D4 0.27, LC-ωPBE-D3(BJ) 0.44, CCSD(T) 0.29 (on 12). Between like-charged cases that differ only in the ion or the ligand, the 104 changes were off by 29% of their measured mean size, and 99% of the 83 of 0.2 V or more had the right sign. Within one oxidation state, the 46 changes were off by 18% of their measured mean size, and 100% of the 35 of 0.2 V or more had the right sign. The check of ωB97M-V, whose marks were 0.3 V, 50% and 85%, was missed."], "members": [{"member": "n = 1", "note": "[AuCl(H₂O)₃]²⁺ + 2 e⁻ ⇌ [AuCl(H₂O)] + 2 H₂O.", "ωB97M-V": 2.17, "PBE0-D3(BJ)": 1.99, "r²SCAN-D4": 1.8, "LC-ωPBE-D3(BJ)": 1.96, "CCSD(T)": 2.07}, {"member": "n = 2", "note": "[AuCl₂(H₂O)₂]⁺ + 2 e⁻ ⇌ [AuCl₂]⁻ + 2 H₂O.", "ωB97M-V": 1.84, "PBE0-D3(BJ)": 1.65, "r²SCAN-D4": 1.47, "LC-ωPBE-D3(BJ)": 1.64, "CCSD(T)": 1.7}], "agreement": {"margin": 0.05, "all methods": {"on_each_member's_sign": {"agree": 2, "disagree": 0}, "on_each_pair's_order": {"agree": 1, "disagree": 0}}, "PBE0-D3(BJ) against ωB97M-V": {"on_each_member's_sign": {"agree": 2, "disagree": 0}, "on_each_pair's_order": {"agree": 1, "disagree": 0}, "mean_difference": -0.185, "mean_absolute_difference_as_percent_of_the_mean_size": 9.2, "mean_absolute_difference_in_changes_between_members_as_percent_of_their_mean_size": 3.0}, "r²SCAN-D4 against ωB97M-V": {"on_each_member's_sign": {"agree": 2, "disagree": 0}, "on_each_pair's_order": {"agree": 1, "disagree": 0}, "mean_difference": -0.37, "mean_absolute_difference_as_percent_of_the_mean_size": 18.5, "mean_absolute_difference_in_changes_between_members_as_percent_of_their_mean_size": 0.0}, "LC-ωPBE-D3(BJ) against ωB97M-V": {"on_each_member's_sign": {"agree": 2, "disagree": 0}, "on_each_pair's_order": {"agree": 1, "disagree": 0}, "mean_difference": -0.205, "mean_absolute_difference_as_percent_of_the_mean_size": 10.2, "mean_absolute_difference_in_changes_between_members_as_percent_of_their_mean_size": 3.0}, "CCSD(T) against ωB97M-V": {"on_each_member's_sign": {"agree": 2, "disagree": 0}, "on_each_pair's_order": {"agree": 1, "disagree": 0}, "mean_difference": -0.12, "mean_absolute_difference_as_percent_of_the_mean_size": 6.0, "mean_absolute_difference_in_changes_between_members_as_percent_of_their_mean_size": 12.1}}}]}